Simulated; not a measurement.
{"material": "amorphous SiO₂/largely crystalline HfO₂ with an oxide layer of 50% Mg and 50% W, at 3.6×10¹⁴ cations/cm²", "family": "thinner and thicker dipole layers between amorphous silica and largely crystalline hafnia", "design": {"dopant": "Mg", "codopant": "W", "share": 50, "cations": 4}, "added_cations_1e14_per_cm2": {"Mg": 1.81, "W": 1.81}, "method": "Learned potentials made this structure. NEP89 quenched the two films, and PET-MAD relaxed them, and then, with every mass set to 25 u, melted the middle of the stack at 5000 K, held it at 3200 K for 4.5 ps, cooled it to 1400 K in 9 ps and then to 100 K, and relaxed it. r²SCAN at 500 eV (PAW, Γ point, dipole correction) then relaxed it for up to 12 steps, towards 0.12 eV/Å. Atoms tagged 0 stayed where the potentials put them, and those tagged 2 moved as one body. The undoped stacks' and crystalline oxides' values were calculated beforehand in the DFT code, with the same PAW files. A threshold shift is the vacuum step of a blank, which is the same stack with a layer of HfO₂, less this stack's. The blank's layer has as many cations as this one. What HSE06 adds to the blank is taken from a blank with eight. No cell was tested for whether bonds still join the silica to the hafnia.", "check_against_measurements": "At this dose the method failed its check. With La, Al and Y, mean shifts from the blank were 0.165 V off, where predicting no shift gives 0.166, though the three came out in the measured order. From the stack with no layer, which wasn't the check's zero, they were 0.05 V off. The measured values were interpolated or scaled from other doses, and the other elements and quantities are unchecked at this one. Measured with Mg alone, in other stacks: −0.2 V (Ritzenthaler et al., ICICDT 2015) and −0.5 V (Sato et al., VLSI Symposium 2008), both at unknown doses. No measured shift was compared for W.", "limits": "There is no silicon channel, gate metal or fixed charge, and the layer was put at the interface by hand. The potentials have no explicit long-range electrostatics. PET-MAD's energies favour large dipoles more than r²SCAN's do, so it probably exaggerates differences between layers. The slab's free faces can set its gap. The melt's height is fixed by an assumed volume for each oxide, which the added thickness mostly repeats.", "note": "This is one small glass. Its step scatters from glass to glass by 0.6 to 1.2 V, depending on the layer, so only the mean of many is a prediction. A state's shares are as the DFT code divides it among the atoms, and another division would give other shares.", "zero_of_the_shifts": "The blank only adds HfO₂ to HfO₂, which should shift nothing, yet its vacuum step lies 0.21 ± 0.05 V from that of the stack with no layer, for an unknown cause. So the zero of these shifts is unsure by about that much, and those from the blank were mostly more negative than the measured ones.", "threshold_shift_of_all_cells_V": {"mean": -0.209, "standard_error": 0.069, "cells": 128, "mean_from_the_stack_with_no_layer": 0.004}, "r2SCAN": {"vacuum_step_hafnia_less_silica_eV": -0.076, "slab_gap_eV": 2.155, "highest_filled_state_shares": {"O": 0.95, "Si": 0.0, "Hf": 0.05, "Mg": 0.0, "W": 0.0}, "lowest_empty_state_shares": {"O": 0.39, "Si": 0.01, "Hf": 0.05, "Mg": 0.01, "W": 0.54}, "threshold_shift_V": -1.711, "largest_force_left_eV_per_angstrom": 0.105, "dopants": {"Mg": {"effective_coordination_number": 4.4, "oxygen_bond_angstrom": 2.035, "share_of_its_oxygens_on_Si": 0.22, "share_of_its_oxygens_on_Hf": 0.89}, "W": {"effective_coordination_number": 4.36, "oxygen_bond_angstrom": 1.822, "share_of_its_oxygens_on_Si": 0.22, "share_of_its_oxygens_on_Hf": 0.89}}, "Si_O_Si_bridges": 42, "oxygens_on_one_Si": 12, "O_O_bonds": 0}, "structure_from_the_learned_potentials": {"cell_angstrom": [10.5, 10.5, 28.0], "elements": "O O O O O Si Si O Si Si Si Si O O O O O O Si O O O Si O Si Si O Si Si O O O O O O Si O O O O Si O O O O Si Si Si O O O Si Si Si O O O O O O O Si O O O Si O O Si Si O O Hf O O O Hf Hf O O O O Hf O O Hf O O Hf O Hf O O O Hf O O O O O Hf Hf O O O O O O O Hf O O O O O O O Hf Hf Hf Hf O O O O O Hf O O Hf Hf O O Hf Hf O O Hf Hf O Hf Hf O O O O O O Mg O W W Mg O O O", "tags": "000111011101001011000011101100111010001100010100101011000010011110001111122112112121112111222211122221122222211211121122211122222212112112111221111111111111", "positions_angstrom": [[0.65, 7.372, 8.718], [7.923, 1.244, 8.947], [8.606, 9.774, 5.934], [2.211, 2.963, 13.143], [3.212, 10.408, 10.99], [8.135, 6.657, 9.982], [7.054, 9.508, 6.376], [7.017, 6.461, 11.132], [7.99, 2.812, 9.289], [5.718, 5.79, 11.788], [3.577, 5.791, 7.309], [1.536, 9.236, 14.413], [9.646, 9.429, 8.241], [1.666, 3.479, 5.382], [8.987, 8.006, 10.238], [0.365, 2.667, 7.48], [0.494, 4.109, 11.646], [2.062, 6.362, 11.282], [6.63, 6.561, 7.112], [2.725, 1.775, 7.003], [2.504, 6.864, 6.71], [7.392, 6.573, 8.556], [7.85, 1.603, 13.948], [1.243, 1.589, 11.214], [6.203, 2.785, 11.66], [6.426, 0.661, 8.684], [5.626, 0.365, 10.054], [9.46, 4.312, 11.268], [10.016, 9.482, 6.673], [9.395, 3.806, 5.609], [9.124, 2.988, 10.403], [9.209, 5.475, 10.179], [1.81, 8.391, 13.054], [0.58, 0.2, 6.49], [6.561, 3.11, 10.105], [1.262, 1.297, 7.493], [8.175, 3.65, 7.922], [7.003, 2.709, 5.683], [8.648, 4.6, 12.646], [4.526, 5.929, 10.732], [0.353, 3.848, 6.333], [1.536, 0.612, 8.922], [5.041, 6.431, 7.4], [4.891, 1.788, 12.052], [3.737, 4.37, 6.563], [1.633, 6.792, 12.81], [5.783, 1.675, 5.992], [3.136, 2.977, 5.998], [7.432, 2.163, 12.452], [4.432, 2.27, 5.265], [2.569, 8.882, 15.573], [7.929, 3.869, 6.336], [3.029, 5.422, 10.36], [1.696, 0.22, 10.464], [6.676, 9.743, 7.949], [6.801, 7.912, 6.207], [5.627, 1.62, 7.626], [6.175, 0.134, 5.55], [5.708, 4.214, 12.274], [0.434, 5.36, 6.95], [0.163, 8.031, 6.257], [10.297, 8.572, 9.456], [0.698, 9.421, 10.532], [6.84, 2.326, 15.018], [5.612, 6.646, 13.18], [0.928, 6.899, 7.163], [2.892, 5.455, 8.74], [7.207, 5.324, 6.225], [4.765, 0.18, 11.418], [1.719, 3.081, 11.616], [2.865, 3.83, 10.739], [2.513, 6.041, 13.939], [6.692, 2.358, 17.058], [1.533, 0.084, 20.722], [10.277, 8.189, 22.732], [6.702, 9.314, 18.622], [2.198, 4.812, 15.489], [3.28, 1.5, 21.206], [3.276, 6.478, 18.974], [10.014, 1.246, 19.111], [6.781, 0.13, 22.677], [1.797, 6.47, 16.718], [10.278, 6.749, 21.209], [7.571, 0.012, 13.839], [0.818, 1.825, 16.54], [8.644, 5.505, 18.561], [5.028, 7.863, 20.919], [10.495, 8.858, 15.001], [3.428, 7.732, 16.92], [5.25, 7.914, 15.215], [5.029, 9.336, 22.307], [8.54, 5.335, 20.723], [3.279, 0.131, 22.678], [8.526, 7.861, 20.921], [5.048, 10.425, 18.665], [0.326, 4.341, 15.025], [6.774, 1.387, 19.022], [6.775, 8.189, 22.735], [5.029, 2.615, 20.915], [6.781, 5.38, 22.678], [5.03, 4.086, 22.306], [1.462, 5.59, 18.628], [8.395, 1.163, 17.041], [10.282, 5.38, 22.682], [3.28, 5.381, 22.68], [3.28, 8.191, 22.733], [8.54, 0.083, 20.723], [1.532, 5.333, 20.723], [10.282, 0.129, 22.68], [9.227, 5.622, 14.224], [10.407, 4.201, 18.573], [8.53, 2.612, 20.92], [2.392, 4.144, 17.515], [7.488, 9.063, 15.912], [9.424, 1.937, 14.195], [1.529, 7.862, 20.922], [2.92, 2.741, 15.421], [0.876, 2.053, 14.601], [3.278, 6.751, 21.208], [6.777, 6.75, 21.209], [1.53, 9.336, 22.308], [0.08, 6.469, 13.141], [5.156, 3.587, 17.722], [3.443, 1.394, 19.048], [5.034, 0.088, 20.722], [10.281, 2.939, 22.73], [8.53, 9.335, 22.308], [6.778, 2.94, 22.731], [1.532, 2.612, 20.918], [1.532, 4.085, 22.307], [8.319, 10.408, 18.667], [3.282, 2.94, 22.732], [6.876, 6.231, 18.988], [9.882, 2.495, 17.668], [6.779, 1.502, 21.207], [10.264, 6.675, 19.062], [7.101, 5.336, 15.178], [8.533, 4.085, 22.307], [6.633, 8.802, 13.908], [3.729, 9.076, 18.21], [3.524, 2.465, 17.413], [10.281, 1.499, 21.206], [5.031, 5.336, 20.721], [1.511, 0.289, 14.044], [8.243, 7.498, 14.125], [8.114, 3.787, 17.543], [4.754, 6.113, 16.755], [9.497, 9.005, 17.603], [5.078, 5.393, 18.701], [5.368, 9.613, 12.453], [5.492, 5.994, 15.05], [9.081, 8.301, 16.024], [4.083, 2.838, 13.778], [9.121, 6.509, 16.447], [4.428, 4.602, 14.659], [5.032, 1.078, 16.926]]}, "structure_after_r2SCAN": {"cell_angstrom": [10.5, 10.5, 28.0], "elements": "O O O O O Si Si O Si Si Si Si O O O O O O Si O O O Si O Si Si O Si Si O O O O O O Si O O O O Si O O O O Si Si Si O O O Si Si Si O O O O O O O Si O O O Si O O Si Si O O Hf O O O Hf Hf O O O O Hf O O Hf O O Hf O Hf O O O Hf O O O O O Hf Hf O O O O O O O Hf O O O O O O O Hf Hf Hf Hf O O O O O Hf O O Hf Hf O O Hf Hf O O Hf Hf O Hf Hf O O O O O O Mg O W W Mg O O O", "tags": "000111011101001011000011101100111010001100010100101011000010011110001111122112112121112111222211122221122222211211121122211122222212112112111221111111111111", "positions_angstrom": [[0.65, 7.372, 8.718], [7.923, 1.244, 8.947], [8.606, 9.774, 5.934], [2.23, 2.948, 13.098], [3.192, 10.426, 10.97], [8.136, 6.657, 9.981], [7.054, 9.508, 6.376], [7.003, 6.472, 11.108], [7.981, 2.812, 9.284], [5.712, 5.79, 11.761], [3.577, 5.791, 7.309], [1.487, 9.237, 14.339], [9.646, 9.429, 8.241], [1.666, 3.479, 5.382], [8.982, 8.007, 10.232], [0.365, 2.667, 7.48], [0.481, 4.101, 11.648], [2.018, 6.357, 11.228], [6.63, 6.561, 7.112], [2.725, 1.775, 7.003], [2.504, 6.864, 6.71], [7.392, 6.573, 8.556], [7.82, 1.564, 13.856], [1.202, 1.595, 11.192], [6.185, 2.786, 11.614], [6.426, 0.661, 8.684], [5.612, 0.364, 10.038], [9.451, 4.308, 11.257], [10.016, 9.482, 6.673], [9.395, 3.806, 5.609], [9.123, 2.992, 10.379], [9.21, 5.479, 10.172], [1.782, 8.37, 12.998], [0.58, 0.2, 6.49], [6.54, 3.117, 10.058], [1.262, 1.297, 7.493], [8.175, 3.65, 7.922], [7.003, 2.709, 5.683], [8.613, 4.576, 12.616], [4.504, 5.928, 10.726], [0.353, 3.848, 6.333], [1.536, 0.612, 8.922], [5.041, 6.431, 7.4], [4.864, 1.802, 12.009], [3.737, 4.37, 6.563], [1.596, 6.776, 12.761], [5.783, 1.675, 5.992], [3.136, 2.977, 5.998], [7.412, 2.102, 12.348], [4.432, 2.27, 5.265], [2.505, 8.903, 15.512], [7.929, 3.869, 6.336], [3.014, 5.417, 10.351], [1.674, 0.225, 10.466], [6.676, 9.743, 7.949], [6.801, 7.912, 6.207], [5.627, 1.62, 7.626], [6.175, 0.134, 5.55], [5.73, 4.218, 12.231], [0.434, 5.36, 6.95], [0.163, 8.031, 6.257], [10.292, 8.57, 9.458], [0.688, 9.423, 10.526], [6.776, 2.289, 14.89], [5.574, 6.646, 13.142], [0.928, 6.899, 7.163], [2.892, 5.455, 8.74], [7.207, 5.324, 6.225], [4.742, 0.193, 11.398], [1.708, 3.08, 11.589], [2.841, 3.822, 10.698], [2.492, 5.995, 13.852], [6.68, 2.365, 16.953], [1.523, 0.114, 20.615], [10.267, 8.219, 22.625], [6.715, 9.343, 18.53], [2.17, 4.79, 15.423], [3.27, 1.53, 21.098], [3.261, 6.514, 18.852], [9.992, 1.298, 18.998], [6.772, 0.161, 22.569], [1.794, 6.445, 16.598], [10.268, 6.779, 21.101], [7.58, -0.031, 13.768], [0.771, 1.783, 16.425], [8.631, 5.51, 18.473], [5.019, 7.894, 20.811], [10.435, 8.878, 14.883], [3.438, 7.735, 16.806], [5.153, 7.889, 15.162], [5.02, 9.367, 22.2], [8.531, 5.365, 20.615], [3.27, 0.161, 22.571], [8.516, 7.891, 20.813], [5.059, 10.439, 18.569], [0.285, 4.328, 14.971], [6.771, 1.415, 18.909], [6.766, 8.22, 22.628], [5.019, 2.645, 20.808], [6.771, 5.41, 22.57], [5.02, 4.116, 22.198], [1.447, 5.612, 18.528], [8.379, 1.172, 16.924], [10.272, 5.41, 22.575], [3.27, 5.412, 22.573], [3.27, 8.221, 22.625], [8.531, 0.114, 20.615], [1.522, 5.364, 20.616], [10.272, 0.159, 22.573], [9.198, 5.613, 14.185], [10.392, 4.222, 18.455], [8.52, 2.642, 20.813], [2.383, 4.13, 17.463], [7.421, 9.017, 15.859], [9.384, 1.936, 14.1], [1.519, 7.892, 20.814], [2.873, 2.721, 15.372], [0.839, 2.037, 14.509], [3.268, 6.781, 21.1], [6.767, 6.781, 21.101], [1.52, 9.366, 22.2], [0.043, 6.455, 13.085], [5.149, 3.59, 17.628], [3.446, 1.394, 18.958], [5.024, 0.118, 20.614], [10.272, 2.969, 22.622], [8.52, 9.365, 22.2], [6.768, 2.971, 22.624], [1.522, 2.642, 20.811], [1.522, 4.115, 22.2], [8.32, 10.442, 18.57], [3.272, 2.97, 22.624], [6.867, 6.251, 18.872], [9.86, 2.522, 17.544], [6.769, 1.532, 21.099], [10.246, 6.694, 18.948], [7.074, 5.298, 15.097], [8.523, 4.116, 22.199], [6.597, 8.778, 13.883], [3.77, 9.089, 18.066], [3.524, 2.461, 17.338], [10.271, 1.529, 21.098], [5.021, 5.366, 20.614], [1.478, 0.284, 13.932], [8.197, 7.495, 14.03], [8.096, 3.803, 17.422], [4.752, 6.077, 16.688], [9.49, 9.02, 17.501], [5.07, 5.402, 18.611], [5.327, 9.629, 12.434], [5.459, 5.956, 14.989], [9.048, 8.31, 15.94], [4.084, 2.76, 13.778], [9.103, 6.518, 16.351], [4.42, 4.558, 14.587], [5.027, 1.083, 16.818]]}, "run_times": ["melt and quench of 2 cells with the learned potential PET-MAD, 64 runs (156 atoms): 2,168 to 6,032 s each on 4 vCPUs (AMD EPYC, Intel Xeon).", "r²SCAN relaxation, 128 runs (156 atoms): 76 to 901 s each on 16 vCPUs (AMD EPYC, Intel Xeon).", "HSE06 single point, 4 runs (156 atoms): 387 to 695 s each on 16 vCPUs (AMD EPYC)."]}